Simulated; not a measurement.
{"formula": "Zr2Se3S3", "space_group": "Pm", "property": "effective masses", "method": {"name": "r²SCAN+rVV10 without spin–orbit coupling or phonons, as the bare bands' conductivity masses, averaged over each edge's carriers at 300 K", "program": "The DFT code and BoltzTraP2 26.3.1", "known_error": "In our tests against HSE06 with spin–orbit coupling, r²SCAN's mean masses were 8% off for the electrons of 12 semiconductors and 13% off for the holes of nine, which were mostly too light."}, "notes": ["The layers lie in the ab plane.", "A carrier's mass is the harmonic mean over directions.", "The distance to the next band is the least at one k-point, among the states within 0.1 eV of the edge.", "Coordinates of k are in the reciprocal axes of the conventional cell."], "caution": "The crystal's structure or ground state is in some doubt; see the notes after the results.", "values": {"electron_mass_mₑ": 0.74, "electron_masses_by_direction_mₑ": {"along b": 0.42, "at 4° from a": 0.77, "at 4° from the normal to the ab plane": 3.0}, "electron_mass_within_layers_mₑ": 0.54, "electron_density_of_states_mass_mₑ": 1.1, "effective_density_of_conduction_states_at_300_K_per_cm3": 3e+19, "conduction_bottom_at": "zone-boundary point k = (0, 0, 0.5)", "distance_to_the_next_conduction_band_eV": 0.34, "hole_mass_mₑ": 0.52, "hole_masses_by_direction_mₑ": {"along b": 0.19, "at 16° from a": 2.2, "at 16° from the normal to the ab plane": 4.5}, "hole_mass_within_layers_mₑ": 0.36, "hole_density_of_states_mass_mₑ": 1.2, "effective_density_of_valence_states_at_300_K_per_cm3": 3.1e+19, "valence_top_at": "Γ", "distance_to_the_next_valence_band_eV": 0.21}, "structure": {"cell": {"a": 5.344, "b": 3.707, "c": 9.338, "beta": 97.82}, "sites": [["Zr", "1a", 0, 0, 0], ["Zr", "1b", 0.4259, 0.5, 0.6782], ["Se", "1a", 0.1746, 0, 0.495], ["Se", "1a", 0.4753, 0, 0.8962], ["Se", "1b", 0.9498, 0.5, 0.7826], ["S", "1a", 0.5941, 0, 0.5193], ["S", "1b", 0.2358, 0.5, 0.1633], ["S", "1b", 0.8482, 0.5, 0.1671]], "relaxed_in": "r²SCAN+rVV10", "starting_structure": "a calculated one from the Materials Project"}, "ground_state": {"method": "r²SCAN+rVV10", "program": "dft", "energy_above_hull_meV_per_atom": 50, "magnetic_order": "none"}, "notes_on_the_results": {"notes": ["The remaining notes are on the crystal's structure and ground state.", "At its size, the gap in r²SCAN+rVV10 is typically 20 to 40% too narrow, by our tests, and can be under half the real one."]}, "run_times": {"this_property": ["r²SCAN+rVV10 single point with band energies, 5 runs (8 atoms, 126 k-points): from 10 s (bands at 90 k-points) to 15 s (bands at 320 k-points) on 16 vCPUs (AMD EPYC), summing to 62 s.", "BoltzTraP2, band interpolation and Boltzmann transport (8 atoms, 4 bands, 598 irreducible k-points): 5 s on 4 vCPUs (Intel Xeon).", "Together these used 17 vCPU-minutes."]}}